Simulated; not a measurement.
{"formula": "C7H4O2SZn", "space_group": "C2/c", "property": "band gap", "method": {"name": "HSE06, without phonons or spin–orbit coupling, but for the values that name the coupling", "program": "dft", "known_error": "In our tests on 150 semiconductors to which it gave 1 to 4 eV, HSE06 missed the measured gap by 0.3 eV on average, and was up to about 1 eV too narrow in ionic ones."}, "notes": ["Coordinates of k are in the reciprocal axes of the conventional cell."], "structure": {"cell": {"a": 27.081, "b": 7.484, "c": 6.904, "beta": 91.53}, "sites": [["Zn", "8f", 0.2192, 0.0364, 0.1378], ["H", "8f", 0.0067, 0.196, 0.4424], ["H", "8f", 0.036, 0.5121, 0.4302], ["H", "8f", 0.0668, 0.0507, 0.9145], ["H", "8f", 0.1251, 0.4268, 0.8991], ["C", "8f", 0.0456, 0.226, 0.4268], ["C", "8f", 0.0618, 0.4021, 0.4206], ["C", "8f", 0.0792, 0.087, 0.4103], ["C", "8f", 0.1117, 0.4369, 0.402], ["C", "8f", 0.1295, 0.1197, 0.3877], ["C", "8f", 0.1461, 0.2986, 0.3851], ["C", "8f", 0.1984, 0.3556, 0.3666], ["O", "8f", 0.2106, 0.4921, 0.9311], ["O", "8f", 0.2307, 0.2589, 0.288], ["S", "8f", 0.1671, 0.0749, 0.8706]], "relaxed_in": "r²SCAN+rVV10", "starting_structure": "a measured one from the Crystallography Open Database"}, "values": {"band_gap_eV": 3.71, "gap_type": "direct", "valence_top_at": "Γ", "conduction_bottom_at": "Γ", "least_direct_gap_eV": 3.71, "band_gap_with_spin_orbit_eV": 3.71}, "ground_state": {"method": "r²SCAN+rVV10", "program": "dft", "energy_above_hull_meV_per_atom": 228, "band_gap_eV": 2.93, "magnetic_order": "none"}, "notes_on_the_results": {"notes": ["The valence bands are as high at the zone-boundary point k = (1, 0, 0), to within 0.01 eV.", "Spin–orbit coupling doesn't change the gap in r²SCAN on this structure, and so is taken not to change HSE06's."]}, "run_times": {"this_property": ["HSE06 single point with band energies (60 atoms, 12 k-points, bands at 4 k-points): 36 s on 32 vCPUs (AMD EPYC).", "r²SCAN single point, 2 runs (60 atoms): 8 s (12 k-points) and 16 s (60 k-points) on 16 vCPUs (AMD EPYC).", "r²SCAN single point with band energies, 2 runs (60 atoms, 12 k-points): 9 s (bands at 5 k-points) and 19 s (bands at 38 k-points) on 16 vCPUs (AMD EPYC).", "r²SCAN+SOC single point with band energies (60 atoms, 12 k-points, with a search for the band edges over many further k-points): 24 s on 16 vCPUs (AMD EPYC).", "Together these used 39 vCPU-minutes.", "Of these, the runs added for a study of the band edges with spin–orbit coupling (methods run: r²SCAN, r²SCAN+SOC) used 20 vCPU-minutes.", "A calculation may also rest on runs that weren't added for it."]}}